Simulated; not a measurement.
{"series": "Ions by the loss of NtBu from M(NtBu)Cl, in the gas", "what_changes": "the central atom, M", "about": "These values are gathered from the members' own records, and the series may have further members that aren't given here. A pair of members is compared in the methods that have both. The methods disagree on it if two put it in opposite orders, each by more than any stated margin, and it's otherwise too close to tell if one is within that margin. Signs are counted likewise. A percentage is null where the mean size is within the margin. Agreement between methods doesn't show that they're right.", "quantities": [{"quantity": "the threshold at 0 K of dissociative attachment, with the electron on what is lost, in eV", "methods_and_checks": ["A threshold is the least energy that an electron has to bring for the parts at rest, with no barrier or resonance calculated, and a negative one means that the step gives out energy. Single points in PySCF, in a triple-zeta basis with diffuse functions (quadruple zeta for CCSD(T)), on ωB97X-D3(BJ) structures, with a shared spin–orbit shift and, unless the value is vertical, zero-point energy. A member may never have been made. Each ion has the lowest form that any start reached. Other isomers weren't searched for, and may lie lower. Thresholds of attachment aren't checked against measurements."], "members": [{"member": "e⁻ + Nb(NtBu)Cl → NbCl + NtBu⁻", "note": "ωB97M-V is 0.41 eV from CCSD(T) for this value, so the main value is unsure.", "ωB97M-V": 5.03, "PBE0-D3(BJ)": 5.07, "r²SCAN-D4": 5.02, "B2GP-PLYP-D3(BJ)": 5.58, "CCSD(T)": 5.44}, {"member": "e⁻ + Ta(NtBu)Cl → TaCl + NtBu⁻", "note": "The methods disagree on the spin of TaCl: the quintet is lower in PBE0-D3(BJ) and r²SCAN-D4, by up to 0.22 eV. The relaxed TaCl is taken as the triplet in every method. The spin–orbit shift, which is only rough for a transition metal's ions, is 0.36 eV for this value. Its own record has more doubts.", "ωB97M-V": 5.48, "PBE0-D3(BJ)": 5.77, "r²SCAN-D4": 5.81, "B2GP-PLYP-D3(BJ)": 6.05, "CCSD(T)": 5.73}, {"member": "e⁻ + Mo(NtBu)Cl → MoCl + NtBu⁻", "note": "ωB97M-V is 0.45 eV from CCSD(T) for this value, so the main value is unsure.", "ωB97M-V": 4.21, "PBE0-D3(BJ)": 4.28, "r²SCAN-D4": 4.27, "B2GP-PLYP-D3(BJ)": 4.7, "CCSD(T)": 4.66}], "agreement": {"margin": 0.05, "all methods": {"on_each_member's_sign": {"agree": 3, "disagree": 0}, "on_each_pair's_order": {"agree": 3, "disagree": 0}}, "PBE0-D3(BJ) against ωB97M-V": {"on_each_member's_sign": {"agree": 3, "disagree": 0}, "on_each_pair's_order": {"agree": 3, "disagree": 0}, "mean_difference": 0.133, "mean_absolute_difference_as_percent_of_the_mean_size": 2.7, "mean_absolute_difference_in_changes_between_members_as_percent_of_their_mean_size": 19.7}, "r²SCAN-D4 against ωB97M-V": {"on_each_member's_sign": {"agree": 3, "disagree": 0}, "on_each_pair's_order": {"agree": 3, "disagree": 0}, "mean_difference": 0.127, "mean_absolute_difference_as_percent_of_the_mean_size": 2.7, "mean_absolute_difference_in_changes_between_members_as_percent_of_their_mean_size": 26.8}, "B2GP-PLYP-D3(BJ) against ωB97M-V": {"on_each_member's_sign": {"agree": 3, "disagree": 0}, "on_each_pair's_order": {"agree": 3, "disagree": 0}, "mean_difference": 0.537, "mean_absolute_difference_as_percent_of_the_mean_size": 10.9, "mean_absolute_difference_in_changes_between_members_as_percent_of_their_mean_size": 6.3}, "CCSD(T) against ωB97M-V": {"on_each_member's_sign": {"agree": 3, "disagree": 0}, "on_each_pair's_order": {"agree": 3, "disagree": 0}, "mean_difference": 0.37, "mean_absolute_difference_as_percent_of_the_mean_size": 7.5, "mean_absolute_difference_in_changes_between_members_as_percent_of_their_mean_size": 15.7}}}, {"quantity": "the threshold at 0 K of dissociative ionisation, in eV", "methods_and_checks": ["A threshold is the least energy that an electron has to bring for the parts at rest, with no barrier or resonance calculated, and a negative one means that the step gives out energy. Single points in PySCF, in a triple-zeta basis with diffuse functions (quadruple zeta for CCSD(T)), on ωB97X-D3(BJ) structures, with a shared spin–orbit shift and, unless the value is vertical, zero-point energy. A member may never have been made. Each ion has the lowest form that any start reached. Other isomers weren't searched for, and may lie lower. The check that follows covers only the members that are marked as within it. On 16 measured thresholds of dissociative ionisation (of halomethanes, three hydrides and three carbonyls), ωB97M-V is off by a mean of 0.25 eV (2.1%), which passes the limit of 3% that was set beforehand, as do its trends."], "members": [{"member": "e⁻ + Nb(NtBu)Cl → NbCl⁺ + NtBu + 2 e⁻", "note": "ωB97M-V is 0.43 eV from CCSD(T) for this value, so the main value is unsure.", "ωB97M-V": 12.47, "PBE0-D3(BJ)": 12.53, "r²SCAN-D4": 12.6, "B2GP-PLYP-D3(BJ)": 12.93, "CCSD(T)": 12.9}, {"member": "e⁻ + Ta(NtBu)Cl → TaCl⁺ + NtBu + 2 e⁻", "note": "In ωB97M-V, Ta(NtBu)Cl is a mixture of spins (⟨S²⟩ is 0.54, against 0.00 for a pure singlet), and no energy is corrected for that.", "ωB97M-V": 13.37, "PBE0-D3(BJ)": 13.24, "r²SCAN-D4": 13.26, "B2GP-PLYP-D3(BJ)": 13.71, "CCSD(T)": 13.6}, {"member": "e⁻ + Mo(NtBu)Cl → MoCl⁺ + NtBu + 2 e⁻", "note": "ωB97M-V is 0.64 eV from CCSD(T) for this value, so the main value is unsure. CCSD(T) is unsure, since its triples move it by 0.66 eV for this value.", "ωB97M-V": 12.48, "PBE0-D3(BJ)": 12.62, "r²SCAN-D4": 12.87, "B2GP-PLYP-D3(BJ)": 12.98, "CCSD(T)": 13.13}], "agreement": {"margin": 0.05, "all methods": {"on_each_member's_sign": {"agree": 3, "disagree": 0}, "on_each_pair's_order": {"agree": 2, "disagree": 0, "too_close_to_tell": 1}}, "PBE0-D3(BJ) against ωB97M-V": {"on_each_member's_sign": {"agree": 3, "disagree": 0}, "on_each_pair's_order": {"agree": 2, "disagree": 0, "too_close_to_tell": 1}, "mean_difference": 0.0233, "mean_absolute_difference_as_percent_of_the_mean_size": 0.9, "mean_absolute_difference_in_changes_between_members_as_percent_of_their_mean_size": 30.0}, "r²SCAN-D4 against ωB97M-V": {"on_each_member's_sign": {"agree": 3, "disagree": 0}, "on_each_pair's_order": {"agree": 2, "disagree": 0, "too_close_to_tell": 1}, "mean_difference": 0.137, "mean_absolute_difference_as_percent_of_the_mean_size": 1.6, "mean_absolute_difference_in_changes_between_members_as_percent_of_their_mean_size": 55.6}, "B2GP-PLYP-D3(BJ) against ωB97M-V": {"on_each_member's_sign": {"agree": 3, "disagree": 0}, "on_each_pair's_order": {"agree": 2, "disagree": 0, "too_close_to_tell": 1}, "mean_difference": 0.433, "mean_absolute_difference_as_percent_of_the_mean_size": 3.4, "mean_absolute_difference_in_changes_between_members_as_percent_of_their_mean_size": 17.8}, "CCSD(T) against ωB97M-V": {"on_each_member's_sign": {"agree": 3, "disagree": 0}, "on_each_pair's_order": {"agree": 2, "disagree": 0, "too_close_to_tell": 1}, "mean_difference": 0.437, "mean_absolute_difference_as_percent_of_the_mean_size": 3.4, "mean_absolute_difference_in_changes_between_members_as_percent_of_their_mean_size": 46.7}}}, {"quantity": "the threshold at 0 K of dissociative attachment, with the electron on what remains, in eV", "methods_and_checks": ["A threshold is the least energy that an electron has to bring for the parts at rest, with no barrier or resonance calculated, and a negative one means that the step gives out energy. Single points in PySCF, in a triple-zeta basis with diffuse functions (quadruple zeta for CCSD(T)), on ωB97X-D3(BJ) structures, with a shared spin–orbit shift and, unless the value is vertical, zero-point energy. A member may never have been made. Each ion has the lowest form that any start reached. Other isomers weren't searched for, and may lie lower. Thresholds of attachment aren't checked against measurements."], "members": [{"member": "e⁻ + Nb(NtBu)Cl → NbCl⁻ + NtBu", "note": "ωB97M-V is 0.40 eV from CCSD(T) for this value, so the main value is unsure. CCSD(T) is unsure, since its triples move it by 0.60 eV for this value. Its own record has more doubts.", "ωB97M-V": 4.29, "PBE0-D3(BJ)": 4.16, "r²SCAN-D4": 4.14, "B2GP-PLYP-D3(BJ)": 4.86, "CCSD(T)": 4.69}, {"member": "e⁻ + Ta(NtBu)Cl → TaCl⁻ + NtBu", "note": "The spin–orbit shift, which is only rough for a transition metal's ions, is 0.32 eV for this value. In ωB97M-V, Ta(NtBu)Cl is a mixture of spins (⟨S²⟩ is 0.54, against 0.00 for a pure singlet), and no energy is corrected for that.", "ωB97M-V": 4.63, "PBE0-D3(BJ)": 4.74, "r²SCAN-D4": 4.84, "B2GP-PLYP-D3(BJ)": 5.14, "CCSD(T)": 4.9}, {"member": "e⁻ + Mo(NtBu)Cl → MoCl⁻ + NtBu", "note": "ωB97M-V is 0.39 eV from CCSD(T) for this value, so the main value is unsure. CCSD(T) is unsure, since its triples move it by 0.65 eV for this value. Its own record has more doubts.", "ωB97M-V": 3.37, "PBE0-D3(BJ)": 3.35, "r²SCAN-D4": 3.38, "B2GP-PLYP-D3(BJ)": 3.87, "CCSD(T)": 3.76}], "agreement": {"margin": 0.05, "all methods": {"on_each_member's_sign": {"agree": 3, "disagree": 0}, "on_each_pair's_order": {"agree": 3, "disagree": 0}}, "PBE0-D3(BJ) against ωB97M-V": {"on_each_member's_sign": {"agree": 3, "disagree": 0}, "on_each_pair's_order": {"agree": 3, "disagree": 0}, "mean_difference": -0.0133, "mean_absolute_difference_as_percent_of_the_mean_size": 2.1, "mean_absolute_difference_in_changes_between_members_as_percent_of_their_mean_size": 19.0}, "r²SCAN-D4 against ωB97M-V": {"on_each_member's_sign": {"agree": 3, "disagree": 0}, "on_each_pair's_order": {"agree": 3, "disagree": 0}, "mean_difference": 0.0233, "mean_absolute_difference_as_percent_of_the_mean_size": 3.0, "mean_absolute_difference_in_changes_between_members_as_percent_of_their_mean_size": 28.6}, "B2GP-PLYP-D3(BJ) against ωB97M-V": {"on_each_member's_sign": {"agree": 3, "disagree": 0}, "on_each_pair's_order": {"agree": 3, "disagree": 0}, "mean_difference": 0.527, "mean_absolute_difference_as_percent_of_the_mean_size": 12.9, "mean_absolute_difference_in_changes_between_members_as_percent_of_their_mean_size": 5.6}, "CCSD(T) against ωB97M-V": {"on_each_member's_sign": {"agree": 3, "disagree": 0}, "on_each_pair's_order": {"agree": 3, "disagree": 0}, "mean_difference": 0.353, "mean_absolute_difference_as_percent_of_the_mean_size": 8.6, "mean_absolute_difference_in_changes_between_members_as_percent_of_their_mean_size": 10.3}}}]}